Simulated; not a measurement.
{"formula": "YCoNiGe2", "space_group": "I-4m2", "property": "Bader charges", "method": {"name": "r²SCAN, with Bader's analysis of the density", "program": "our DFT code", "known_error": "In our tests on over 100 crystals, our DFT code's and VASP's mean charges of an element differed by 0.01 e in the median, and by about 0.3 e at most, in perchlorates, where our DFT code's match a calculation with all the electrons."}, "notes": ["A Bader charge is not an oxidation state: in a salt it's usually smaller, and in an alloy it also counts how the atoms share the space.", "Our own script averages the atoms' charges, and gives any maximum of the density on a bond between two like atoms of a non-metal or metalloid to those atoms.", "Electrons between the atoms, as in an electride, count as an atom's unless the density has a maximum there.", "The remaining notes are on the crystal's structure and ground state.", "r²SCAN can give a metal moments that are too large, or that the real one lacks, and can choose the wrong order."], "structure": {"cell": {"a": 4.022, "c": 9.838}, "sites": [["Y", "2a", 0, 0, 0], ["Co", "2c", 0, 0.5, 0.25], ["Ni", "2d", 0, 0.5, 0.75], ["Ge", "4e", 0, 0, 0.3712]], "relaxed_in": "r²SCAN", "starting_structure": "a calculated one from the Alexandria database"}, "values": {"mean_charges_e": {"Y": 1.73, "Co": -0.22, "Ni": -0.38, "Ge": -0.57}, "mean_basin_volumes_Å3": {"Y": 15.1, "Co": 13.8, "Ni": 14.0, "Ge": 18.3}}, "ground_state": {"method": "r²SCAN", "program": "our DFT code", "energy_above_hull_meV_per_atom": 0, "magnetic_order": "ferromagnetic"}, "run_times": {"this_property": ["Our DFT code, r²SCAN single point with Bader charges (5 atoms, 1,152 k-points, spin-polarised): 88 s on 4 vCPUs (AMD EPYC)."]}}